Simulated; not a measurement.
{"material": "amorphous SiO₂/largely crystalline HfO₂ with an oxide layer of Hg, at 3.6×10¹⁴ cations/cm²", "family": "thinner and thicker dipole layers between amorphous silica and largely crystalline hafnia", "design": {"dopant": "Hg", "codopant": null, "share": 50, "cations": 4}, "added_cations_1e14_per_cm2": {"Hg": 3.63}, "method": "Learned potentials made this structure. NEP89 quenched the two films, and PET-MAD relaxed them, and then, with every mass set to 25 u, melted the middle of the stack at 5000 K, held it at 3200 K for 4.5 ps, cooled it to 1400 K in 9 ps and then to 100 K, and relaxed it. r²SCAN at 500 eV (PAW, Γ point, dipole correction) then relaxed it for up to 12 steps, towards 0.12 eV/Å. Atoms tagged 0 stayed where the potentials put them, and those tagged 2 moved as one body. The undoped stacks' and crystalline oxides' values were calculated beforehand in the DFT code, with the same PAW files. A threshold shift is the vacuum step of a blank, which is the same stack with a layer of HfO₂, less this stack's. The blank's layer has as many cations as this one. What HSE06 adds to the blank is taken from a blank with eight. No cell was tested for whether bonds still join the silica to the hafnia.", "check_against_measurements": "At this dose the method failed its check. With La, Al and Y, mean shifts from the blank were 0.165 V off, where predicting no shift gives 0.166, though the three came out in the measured order. From the stack with no layer, which wasn't the check's zero, they were 0.05 V off. The measured values were interpolated or scaled from other doses, and the other elements and quantities are unchecked at this one. No measured shift was compared for Hg.", "limits": "There is no silicon channel, gate metal or fixed charge, and the layer was put at the interface by hand. The potentials have no explicit long-range electrostatics. PET-MAD's energies favour large dipoles more than r²SCAN's do, so it probably exaggerates differences between layers. The slab's free faces can set its gap. The melt's height is fixed by an assumed volume for each oxide, which the added thickness mostly repeats.", "note": "This is one small glass. Its step scatters from glass to glass by 0.6 to 1.2 V, depending on the layer, so only the mean of many is a prediction. A state's shares are as the DFT code divides it among the atoms, and another division would give other shares.", "zero_of_the_shifts": "The blank only adds HfO₂ to HfO₂, which should shift nothing, yet its vacuum step lies 0.21 ± 0.05 V from that of the stack with no layer, for an unknown cause. So the zero of these shifts is unsure by about that much, and those from the blank were mostly more negative than the measured ones.", "threshold_shift_of_all_cells_V": {"mean": -0.625, "standard_error": 0.087, "cells": 96, "mean_from_the_stack_with_no_layer": -0.365}, "r2SCAN": {"vacuum_step_hafnia_less_silica_eV": -1.346, "slab_gap_eV": 2.362, "highest_filled_state_shares": {"O": 0.94, "Si": 0.01, "Hf": 0.04, "Hg": 0.01}, "lowest_empty_state_shares": {"O": 0.46, "Si": 0.03, "Hf": 0.03, "Hg": 0.48}, "threshold_shift_V": -0.446, "largest_force_left_eV_per_angstrom": 0.089, "dopants": {"Hg": {"effective_coordination_number": 2.71, "oxygen_bond_angstrom": 2.101, "share_of_its_oxygens_on_Si": 0.67, "share_of_its_oxygens_on_Hf": 0.58}}, "Si_O_Si_bridges": 41, "oxygens_on_one_Si": 14, "O_O_bonds": 0}, "structure_from_the_learned_potentials": {"cell_angstrom": [10.5, 10.5, 28.0], "elements": "O Si O O O O O O O O O O O Si Si Si O O Si Si O O O O Si Si O Si Si O Si O Si O O O O Si O Si Si O O O Si O O O O O Si O O O O O O O Si O Si O Si O O Si Si Si Si O O O O Hf O O O Hf O O O Hf O O Hf O O Hf Hf O O Hf O O O O Hf O O O O Hf Hf O Hf O Hf Hf O Hf O O O Hf O O Hf O O Hf O O O Hf Hf O Hf O O O O Hf Hf O O Hf O O O O O Hf O O Hg O O Hg O O Hg Hg", "tags": "10011000111011110011001000001110011011000111110101101001111000011100110012112122211122112221111112212122222121121222112122112111221221122111222111111111", "positions_angstrom": [[8.298, 0.464, 11.497], [8.002, 7.991, 6.157], [7.133, 3.147, 7.528], [8.064, 6.422, 9.492], [1.669, 6.724, 10.63], [8.863, 3.274, 5.62], [6.727, 7.056, 5.77], [1.797, 2.548, 8.607], [7.551, 8.881, 15.196], [9.031, 8.87, 12.876], [6.305, 5.095, 10.627], [3.029, 1.208, 6.693], [1.604, 0.841, 14.883], [1.649, 2.425, 14.491], [1.791, 2.553, 11.3], [8.881, 8.289, 14.388], [7.755, 9.486, 5.495], [6.931, 1.698, 5.271], [5.256, 5.444, 11.815], [7.575, 8.763, 16.869], [6.109, 5.636, 7.903], [7.339, 0.576, 7.631], [0.433, 1.924, 10.652], [2.779, 5.827, 8.509], [5.842, 5.8, 6.316], [6.678, 1.872, 8.398], [9.803, 2.257, 8.076], [6.895, 0.259, 6.073], [5.405, 8.23, 11.141], [3.159, 2.868, 15.034], [6.527, 3.274, 13.73], [10.271, 7.116, 8.288], [10.006, 3.238, 6.757], [5.635, 1.058, 11.498], [3.866, 0.251, 13.276], [5.298, 10.439, 6.075], [3.855, 5.274, 11.063], [7.15, 1.601, 11.373], [10.113, 4.796, 7.203], [2.876, 5.554, 6.909], [8.895, 7.682, 8.946], [7.221, 2.161, 9.867], [7.441, 2.767, 12.469], [6.799, 8.91, 11.512], [8.343, 9.349, 11.491], [3.031, 1.449, 11.082], [8.03, 8.326, 7.742], [5.604, 4.547, 13.136], [1.516, 6.285, 6.324], [5.713, 2.026, 14.273], [4.17, 0.436, 11.732], [4.183, 9.732, 8.24], [1.56, 2.725, 12.896], [0.881, 2.665, 6.108], [4.234, 6.1, 6.185], [9.096, 8.705, 10.203], [8.649, 6.64, 14.17], [4.226, 9.371, 11.131], [2.529, 5.446, 10.134], [3.01, 3.944, 6.715], [10.464, 6.344, 6.864], [6.355, 4.455, 5.501], [4.367, 0.51, 7.278], [1.865, 4.028, 10.607], [0.422, 0.048, 8.81], [6.486, 6.131, 9.382], [2.219, 2.569, 7.027], [7.271, 3.165, 5.915], [0.441, 1.648, 9.048], [5.557, 7.447, 9.723], [9.401, 7.14, 5.858], [5.075, 1.674, 8.181], [7.422, 3.892, 14.981], [9.139, 10.124, 22.301], [2.156, 8.352, 14.152], [8.524, 9.779, 17.659], [5.638, 8.661, 20.908], [0.469, 3.496, 17.437], [2.139, 0.884, 20.721], [2.139, 3.409, 20.909], [7.389, 0.918, 22.677], [9.081, 6.19, 18.576], [7.291, 7.183, 19.192], [0.504, 3.388, 15.192], [7.388, 7.542, 21.197], [3.887, 6.169, 22.669], [9.218, 4.721, 16.96], [4.118, 1.079, 15.029], [2.139, 10.126, 22.302], [3.89, 8.976, 22.729], [9.137, 0.878, 20.718], [5.539, 0.716, 18.531], [6.106, 9.386, 17.424], [0.378, 4.863, 18.853], [2.136, 2.185, 17.29], [8.234, 7.269, 16.977], [5.704, 5.797, 18.634], [3.889, 0.918, 22.672], [2.139, 8.659, 20.91], [0.708, 10.289, 17.798], [5.639, 6.135, 20.716], [3.775, 3.464, 17.382], [3.888, 2.294, 21.202], [9.138, 3.404, 20.913], [5.639, 4.878, 22.298], [7.386, 3.728, 22.728], [3.887, 7.545, 21.199], [2.191, 0.761, 18.657], [7.388, 8.976, 22.724], [4.153, 8.44, 17.366], [3.989, 2.112, 19.074], [0.39, 3.725, 22.728], [5.688, 4.207, 17.12], [5.64, 10.127, 22.301], [9.14, 8.655, 20.91], [0.386, 6.166, 22.678], [9.416, 0.748, 18.499], [2.248, 7.755, 17.038], [9.142, 6.128, 20.717], [1.499, 9.304, 15.674], [2.133, 6.133, 20.719], [3.889, 3.728, 22.727], [3.862, 4.846, 18.833], [2.03, 6.188, 18.534], [0.388, 7.539, 21.203], [7.507, 4.689, 18.778], [7.618, 3.442, 17.209], [5.334, 6.848, 16.847], [0.389, 8.975, 22.729], [7.388, 6.169, 22.669], [5.055, 1.636, 16.852], [2.138, 4.877, 22.301], [7.388, 2.291, 21.203], [0.307, 7.317, 19.05], [3.935, 7.322, 19.064], [0.389, 2.29, 21.202], [5.638, 3.41, 20.907], [3.535, 9.883, 16.049], [3.844, 10.03, 18.696], [0.449, 2.072, 19.123], [5.641, 0.884, 20.72], [9.139, 4.876, 22.301], [0.386, 0.916, 22.673], [9.289, 2.16, 17.11], [1.882, 7.518, 12.425], [5.235, 7.03, 12.27], [10.159, 8.684, 15.252], [2.254, 9.772, 8.766], [7.334, 1.811, 18.779], [2.13, 4.748, 17.027], [6.708, 6.095, 15.353], [9.896, 5.043, 14.572]]}, "structure_after_r2SCAN": {"cell_angstrom": [10.5, 10.5, 28.0], "elements": "O Si O O O O O O O O O O O Si Si Si O O Si Si O O O O Si Si O Si Si O Si O Si O O O O Si O Si Si O O O Si O O O O O Si O O O O O O O Si O Si O Si O O Si Si Si Si O O O O Hf O O O Hf O O O Hf O O Hf O O Hf Hf O O Hf O O O O Hf O O O O Hf Hf O Hf O Hf Hf O Hf O O O Hf O O Hf O O Hf O O O Hf Hf O Hf O O O O Hf Hf O O Hf O O O O O Hf O O Hg O O Hg O O Hg Hg", "tags": "10011000111011110011001000001110011011000111110101101001111000011100110012112122211122112221111112212122222121121222112122112111221221122111222111111111", "positions_angstrom": [[8.223, 0.528, 11.484], [8.002, 7.991, 6.157], [7.133, 3.147, 7.528], [8.031, 6.454, 9.518], [1.646, 6.86, 10.55], [8.863, 3.274, 5.62], [6.727, 7.056, 5.77], [1.797, 2.548, 8.607], [7.325, 9.128, 15.036], [8.951, 8.928, 12.816], [6.186, 5.18, 10.607], [3.029, 1.208, 6.693], [1.371, 1.068, 14.747], [1.407, 2.654, 14.382], [1.696, 2.672, 11.234], [8.642, 8.409, 14.323], [7.755, 9.486, 5.495], [6.931, 1.698, 5.271], [5.13, 5.553, 11.775], [7.292, 9.004, 16.71], [6.109, 5.636, 7.903], [7.339, 0.576, 7.631], [0.38, 1.939, 10.616], [2.779, 5.827, 8.509], [5.842, 5.8, 6.316], [6.678, 1.872, 8.398], [9.803, 2.257, 8.076], [6.895, 0.259, 6.073], [5.324, 8.334, 11.055], [2.916, 3.111, 14.912], [6.372, 3.383, 13.677], [10.271, 7.116, 8.288], [10.006, 3.238, 6.757], [5.561, 1.136, 11.481], [3.728, 0.323, 13.222], [5.298, 10.439, 6.075], [3.716, 5.295, 11.096], [7.078, 1.667, 11.37], [10.113, 4.796, 7.203], [2.876, 5.554, 6.909], [8.895, 7.682, 8.946], [7.187, 2.212, 9.862], [7.329, 2.846, 12.46], [6.734, 8.978, 11.425], [8.279, 9.413, 11.433], [2.977, 1.609, 11.065], [8.03, 8.326, 7.742], [5.497, 4.692, 13.104], [1.516, 6.285, 6.324], [5.465, 2.188, 14.172], [4.082, 0.543, 11.694], [4.183, 9.732, 8.24], [1.394, 2.938, 12.794], [0.881, 2.665, 6.108], [4.234, 6.1, 6.185], [9.068, 8.751, 10.172], [8.277, 6.781, 14.084], [4.158, 9.487, 11.058], [2.443, 5.524, 10.109], [3.01, 3.944, 6.715], [10.464, 6.344, 6.864], [6.355, 4.455, 5.501], [4.367, 0.51, 7.278], [1.695, 4.137, 10.509], [0.426, 0.038, 8.79], [6.446, 6.194, 9.367], [2.219, 2.569, 7.027], [7.271, 3.165, 5.915], [0.44, 1.635, 9.029], [5.507, 7.516, 9.656], [9.401, 7.14, 5.858], [5.075, 1.674, 8.181], [7.244, 3.999, 14.923], [8.843, 10.373, 22.133], [1.873, 8.617, 14.025], [8.235, 10.012, 17.513], [5.343, 8.91, 20.74], [0.19, 3.737, 17.294], [1.843, 1.133, 20.553], [1.844, 3.658, 20.742], [7.094, 1.167, 22.509], [8.792, 6.439, 18.409], [6.987, 7.451, 19.021], [0.231, 3.592, 15.053], [7.092, 7.791, 21.03], [3.591, 6.417, 22.501], [8.956, 4.957, 16.826], [3.834, 1.294, 14.923], [1.843, 10.375, 22.135], [3.594, 9.225, 22.561], [8.841, 1.127, 20.55], [5.256, 0.947, 18.384], [5.818, 9.63, 17.229], [0.106, 5.102, 18.714], [1.861, 2.432, 17.122], [7.914, 7.495, 16.815], [5.424, 6.039, 18.478], [3.593, 1.167, 22.505], [1.843, 8.908, 20.742], [0.435, 10.546, 17.606], [5.344, 6.384, 20.548], [3.501, 3.72, 17.216], [3.593, 2.542, 21.034], [8.843, 3.653, 20.745], [5.343, 5.126, 22.13], [7.09, 3.977, 22.56], [3.592, 7.794, 21.032], [1.925, 1.005, 18.487], [7.092, 9.225, 22.557], [3.867, 8.677, 17.232], [3.699, 2.35, 18.907], [0.094, 3.974, 22.56], [5.415, 4.453, 16.944], [5.344, 10.376, 22.133], [8.845, 8.904, 20.742], [0.09, 6.415, 22.51], [9.133, 0.986, 18.338], [1.968, 7.995, 16.9], [8.846, 6.377, 20.549], [1.205, 9.52, 15.57], [1.837, 6.382, 20.551], [3.594, 3.976, 22.56], [3.58, 5.088, 18.672], [1.742, 6.426, 18.373], [0.092, 7.788, 21.035], [7.216, 4.943, 18.626], [7.347, 3.663, 17.082], [5.013, 7.07, 16.678], [0.094, 9.224, 22.561], [7.092, 6.418, 22.501], [4.772, 1.87, 16.716], [1.843, 5.126, 22.133], [7.092, 2.54, 21.035], [0.011, 7.567, 18.876], [3.649, 7.559, 18.908], [0.093, 2.539, 21.034], [5.343, 3.659, 20.739], [3.214, 10.144, 15.976], [3.576, 10.263, 18.575], [0.173, 2.3, 18.954], [5.346, 1.133, 20.553], [8.843, 5.125, 22.134], [0.091, 1.165, 22.505], [9.014, 2.388, 16.96], [1.755, 7.708, 12.327], [5.099, 7.149, 12.19], [9.908, 8.738, 15.228], [2.256, 9.763, 8.762], [7.05, 2.053, 18.626], [1.843, 4.999, 16.866], [6.357, 6.321, 15.187], [9.537, 5.176, 14.43]]}, "run_times": ["melt and quench of 2 cells with the learned potential PET-MAD, 64 runs (152 atoms): 1,968 to 5,319 s each on 4 vCPUs (AMD EPYC, Intel Xeon).", "r²SCAN relaxation, 122 runs (152 atoms): 125 to 1,780 s each on 16 vCPUs (AMD EPYC, Intel Xeon).", "HSE06 single point, 4 runs (152 atoms): 335 to 426 s each on 16 vCPUs (AMD EPYC)."]}